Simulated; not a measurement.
{"formula": "Sr3CoO5", "space_group": "I4/mcm", "property": "magnetic ground state among collinear orders", "method": {"name": "r²SCAN+U (U = 2.3 eV on Co)", "program": "dft", "known_error": "On oxides and halides with a U in our tests, it told rightly whether a magnet has a net moment or is an antiferromagnet in 158 of 184, missed measured ordered moments by 0.3 μB on average, and gave an order to 10 of 11 that really have none. Its competing phases and elements may have used one too. Put on one zero, their energies agreed within 0.13 meV per atom in nine of ten, but about one magnetic run in fifty ended in another state."}, "notes": ["The moments are spins alone, and a site's is that within a sphere whose radius is about 0.4 of its atom's shortest bond.", "A label such as O2 counts that element's sites, in the structure's order.", "In our tests on oxides, the gap in r²SCAN with a U missed measured ones by 0.5 eV on average, and was about as often too wide as too narrow."], "caution": "Some of these results are doubtful; see the notes after them.", "values": {"magnetic_order": "antiferromagnetic", "kind_of_order_is_decided_in_this_method": true, "net_moment_μB_per_formula_unit": 0.0, "site_moments_μB": {"Co": [2.94, -2.94], "O2": [0.36, -0.36]}, "list_of_orders": [{"order": "the ground state's order (spins opposed in none of the Co–Co pairs at 4.85 Å and all at 5.61 Å)", "energy_meV_per_magnetic_atom": -3.5}, {"order": "parallel spins", "energy_meV_per_magnetic_atom": 0}, {"order": "spins opposed in half of the Co–Co pairs at 4.85 Å and all at 5.61 Å", "energy_meV_per_magnetic_atom": 0.0}, {"order": "spins opposed in half of the Co–Co pairs at 4.85 Å and half at 5.61 Å", "energy_meV_per_magnetic_atom": 1.7}, {"order": "spins opposed in all of the Co–Co pairs at 4.85 Å and all at 5.61 Å", "energy_meV_per_magnetic_atom": 2.7}]}, "structure": {"cell": {"a": 6.858, "c": 11.219}, "sites": [["Sr", "4a", 0, 0, 0.25], ["Sr", "8h", 0.1745, 0.6745, 0], ["Co", "4b", 0, 0.5, 0.25], ["O", "4c", 0, 0, 0], ["O", "16l", 0.1441, 0.6441, 0.3486]], "relaxed_in": "r²SCAN+U (U = 2.3 eV on Co)", "starting_structure": "a guess, made by putting other elements into a known structure and scaling its cell"}, "ground_state": {"method": "r²SCAN+U", "program": "dft", "energy_above_hull_meV_per_atom": 19}, "notes_on_the_results": {"notes": ["By their coarse meshes of k-points, the list's energies can be several meV off.", "Spins are parallel out to 4.85 Å, and opposed in all of the Co–Co pairs at 5.61 Å and in none at 6.86 Å. The spins form alternating (001) layers, 5.6 Å apart.", "This is the lowest state found from eight collinear starts. The list's distances and energies, per Co, are from rougher runs with fewer k-points, on the structure relaxed from parallel spins. With the full k-points, and relaxed only where that promised a gain, this state lies 3.5 meV per Co below parallel spins. Relaxing this order promised next to no gain, so its structure is the one to which the parallel start relaxed. The list leaves out further states, from +3.8 up."]}}